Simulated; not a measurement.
{"series": "Selective deposition: a molecule's loss from a layer of ethanedithiol [1,2-ethanedithiol] on each surface, by heat", "what_changes": "the surface", "about": "These values are gathered from the members' own records, and the series may have further members that aren't given here. A pair of members is compared in the methods that have both. The methods disagree on it if two put it in opposite orders, each by more than any stated margin, and it's otherwise too close to tell if one is within that margin. Signs are counted likewise. A percentage is null where the mean size is within the margin. Agreement between methods doesn't show that they're right.", "quantities": [{"quantity": "the energy of the fastest reaction's top, from the reactants, in eV", "methods_and_checks": ["Each member is the first loss from one small, full layer, of a molecule from its better-held half (or of the nearest pairs, for a disulfide). A molecule's going back as it came is left out of the losses by heat. Which sorts were searched depends on what lies near those molecules, such as a proton of the face's, so a difference between members may be their packings' doing. A lower path, or another reaction altogether, may exist. Plane-wave PAW DFT on slabs in the DFT code. Learned potentials proposed the structures, r²SCAN+rVV10 converged them, and any other method is a single point on those. Energies have no zero-point terms. The fastest of the searched reactions is taken for each member, by transition-state theory at 250 °C and 10 Pa, so its sort can change along the series. No rate can exceed the gas's collisions with a site. A star marks what is bound to the surface, and an amorphous face is one small patch, whose sites may not be typical. A product can fall back until its by-product leaves, or until a further step uses it up, which is assumed to take a second. An H atom that splits off an arriving molecule on a metal is assumed not to return. This method's transition states missed our check against measurements: r²SCAN+rVV10 put 18 of 19, mostly of small molecules on silicon and metals, lower against the gas than experiments do, and was off by 0.38 eV on average (76% of their mean size, or 3.7 decades in a rate at 250 °C), and rev-vdW-DF2 by 0.30 eV (59%). A second check judged r²SCAN+rVV10's mean errors by pass marks that we fixed beforehand. Its measurements are mostly of small molecules, and its desorptions mostly of weakly bound ones, near 200 K. The 55 free-energy barriers to desorption from metals were 22% off, mostly too high, which passes, but is no better than guessing one value for all (rev-vdW-DF2 was 30% off, mostly too low, and misses). Without Au and Ag r²SCAN+rVV10's error is 32%, which would miss. The 31 on bare oxides and graphite were 18% off, which passes (rev-vdW-DF2 was 29% off, and misses). The 20 prefactors of desorption were 1.5 decades off, mostly too high, which only just passes, but is no better than guessing one value for all. The 16 free-energy barriers to a first reaction on metals were 26% off, mostly too low, which misses (rev-vdW-DF2 was 26% off, mostly too low, and misses). The 14 free-energy barriers to a layer's decomposition on metals were 51% off, mostly too high, which misses, and is no better than guessing one value for all (rev-vdW-DF2 was 50% off, and misses). The worst was four times too high, in a perfect layer that left its fragments no free site, and 3 more layers gave no value. The 10 chances that a precursor reacts at a collision were 4.2 decades off, too high in 8, which misses, and is no better than guessing one value for all (rev-vdW-DF2 was 4.0 decades off, too high in 8, and misses). About half of those references are our estimates from the dose that saturates a face, whereas the calculation is for its best site. The 12 chances that H₂ or CH₄ reacts at a collision with a metal were 1.6 decades off, too high in 12, which passes (rev-vdW-DF2 was 1.0 decades off, too high in 10, and passes). The 43 full layers' densities were 27% off, which misses. On metals the outcome was right for 42 of 43 molecules that react on heating, and 18 of 27 that leave whole, which misses. Another 5 of its slowest cases hadn't ended. No rate was checked for a precursor of Mo, Ru or Hf, on a native oxide, or for any precursor on a layer. These are calculated steps on ideal slabs, and no forecast of whether or where a film grows, even where the methods agree. A rule that we built on such steps called 22 of 50 published cases of selective deposition rightly (44%), where always saying “no selectivity” gets 25."], "members": [{"member": "amorphous Al₂O₃ with 7.2 OH per nm²", "note": "C₂H₅S₂* + H* → ethanedithiol. In r²SCAN+rVV10 its products lie 0.85 eV above that top, which can matter more to its rate. The layer is crowded, in that its weakest molecule gains up to 0.3 eV less than a lone one in r²SCAN+rVV10. Any one molecule's loss can relieve that, so a fast loss may only thin the layer.", "r²SCAN+rVV10": 0.33, "rev-vdW-DF2": 0.27, "optB88-vdW": 0.27, "HSE06-D3(BJ)": 0.41, "ωB97M-V": 0.47}, {"member": "amorphous HfO₂ with 6.7 OH per nm²", "note": "C₂H₅S₂* + H* → ethanedithiol. In r²SCAN+rVV10 its products lie 0.99 eV above that top, which can matter more to its rate. The layer is crowded, in that its weakest molecule gains 0.5 eV less than a lone one in r²SCAN+rVV10. Any one molecule's loss can relieve that, so a fast loss may only thin the layer.", "r²SCAN+rVV10": 0.84, "rev-vdW-DF2": 0.75, "optB88-vdW": 0.75, "HSE06-D3(BJ)": 0.94, "ωB97M-V": 0.93}, {"member": "amorphous Si₃N₄ with 4.3 NH₂ and 4.3 NH per nm²", "note": "C₂H₅S₂* → C₂H₄S + S* + H*. The layer is crowded, in that its weakest molecule gains 0.3 eV less than a lone one in r²SCAN+rVV10. Any one molecule's loss can relieve that, so a fast loss may only thin the layer.", "r²SCAN+rVV10": 2.08, "rev-vdW-DF2": 1.95, "optB88-vdW": 2.0, "HSE06-D3(BJ)": 2.16, "ωB97M-V": 2.4}, {"member": "bare Cu(111)", "note": "C₂H₅S₂* → C₂H₅S* + S*. Its cell is the wider one. This scission counts as the fastest, as its top is crossed far more often than any other loss is completed. The layer is crowded, in that its weakest molecule gains 0.3 eV less than a lone one in r²SCAN+rVV10. Any one molecule's loss can relieve that, so a fast loss may only thin the layer. In C₂H₅S₂* → C₂H₅S* + S* nothing was followed to the gas. Its products lie where the path ended, which may be far above their lowest places. So the molecule may decompose nearly as fast as it crosses that top. At the top of C₂H₅S₂* → C₂H₅S* + S* one of the face's Cu atoms is pulled 1.6 Å out of it. The top's energy includes that, so it isn't the reaction's on a flat face.", "r²SCAN+rVV10": 1.26, "rev-vdW-DF2": 1.08, "optB88-vdW": 0.99}, {"member": "bare Ru(0001)", "note": "C₂H₅S₂* → C₂H₄ + HS* + S*. Bonds other than its own changed too, and the energies include that. Its cell is the wider one. In C₂H₅S₂* → C₂H₄ + HS* + S* nothing was followed to the gas. Its products lie where the path ended, which may be far above their lowest places. So the molecule may decompose nearly as fast as it crosses that top. Its molecules also rest on the face by a fully bonded N, O or S. Scissions at that atom weren't searched, so the layer may go far sooner than this.", "r²SCAN+rVV10": 0.27, "rev-vdW-DF2": 0.16, "optB88-vdW": 0.11}, {"member": "bare TiN(100)", "note": "C₂H₅S₂* → C₂H₄ + HS* + S*. Bonds other than its own changed too, and the energies include that. Its cell is the wider one. In C₂H₅S₂* → C₂H₄ + HS* + S* nothing was followed to the gas. Its products lie where the path ended, which may be far above their lowest places. So the molecule may decompose nearly as fast as it crosses that top. Its molecules also rest on the face by a fully bonded N, O or S. Scissions at that atom weren't searched, so the layer may go far sooner than this.", "r²SCAN+rVV10": 1.6, "rev-vdW-DF2": 1.52, "optB88-vdW": 1.42}, {"member": "bare W(110)", "note": "C₂H₅S₂* → C₂H₅S* + S*. Its cell is the wider one. In C₂H₅S₂* → C₂H₅S* + S* nothing was followed to the gas. Its products lie where the path ended, which may be far above their lowest places. So the molecule may decompose nearly as fast as it crosses that top. Its molecules also rest on the face by a fully bonded N, O or S. Scissions at that atom weren't searched, so the layer may go far sooner than this.", "r²SCAN+rVV10": 0.22, "rev-vdW-DF2": 0.21, "optB88-vdW": 0.24}], "agreement": {"margin": 0.03, "all methods": {"on_each_member's_sign": {"agree": 7, "disagree": 0}, "on_each_pair's_order": {"agree": 19, "disagree": 1, "too_close_to_tell": 1}}, "rev-vdW-DF2 against r²SCAN+rVV10": {"on_each_member's_sign": {"agree": 7, "disagree": 0}, "on_each_pair's_order": {"agree": 20, "disagree": 1}, "mean_difference": -0.0943, "mean_absolute_difference_as_percent_of_the_mean_size": 10.0, "mean_absolute_difference_in_changes_between_members_as_percent_of_their_mean_size": 7.4}, "optB88-vdW against r²SCAN+rVV10": {"on_each_member's_sign": {"agree": 7, "disagree": 0}, "on_each_pair's_order": {"agree": 19, "disagree": 1, "too_close_to_tell": 1}, "mean_difference": -0.117, "mean_absolute_difference_as_percent_of_the_mean_size": 13.0, "mean_absolute_difference_in_changes_between_members_as_percent_of_their_mean_size": 13.0}, "HSE06-D3(BJ) against r²SCAN+rVV10": {"on_each_member's_sign": {"agree": 3, "disagree": 0}, "on_each_pair's_order": {"agree": 3, "disagree": 0}, "mean_difference": 0.0867, "mean_absolute_difference_as_percent_of_the_mean_size": 8.0, "mean_absolute_difference_in_changes_between_members_as_percent_of_their_mean_size": 1.1}, "ωB97M-V against r²SCAN+rVV10": {"on_each_member's_sign": {"agree": 3, "disagree": 0}, "on_each_pair's_order": {"agree": 3, "disagree": 0}, "mean_difference": 0.183, "mean_absolute_difference_as_percent_of_the_mean_size": 16.9, "mean_absolute_difference_in_changes_between_members_as_percent_of_their_mean_size": 13.1}}}, {"quantity": "the fastest reaction's effective free-energy barrier G at 250 °C, in eV, such that its rate for a site is (kT/h) exp(−G/kT)", "methods_and_checks": ["Each member is the first loss from one small, full layer, of a molecule from its better-held half (or of the nearest pairs, for a disulfide). A molecule's going back as it came is left out of the losses by heat. Which sorts were searched depends on what lies near those molecules, such as a proton of the face's, so a difference between members may be their packings' doing. A lower path, or another reaction altogether, may exist. Plane-wave PAW DFT on slabs in the DFT code. Learned potentials proposed the structures, r²SCAN+rVV10 converged them, and any other method is a single point on those. Energies have no zero-point terms. The fastest of the searched reactions is taken for each member, by transition-state theory at 250 °C and 10 Pa, so its sort can change along the series. No rate can exceed the gas's collisions with a site. A star marks what is bound to the surface, and an amorphous face is one small patch, whose sites may not be typical. A product can fall back until its by-product leaves, or until a further step uses it up, which is assumed to take a second. An H atom that splits off an arriving molecule on a metal is assumed not to return. This method's transition states missed our check against measurements: r²SCAN+rVV10 put 18 of 19, mostly of small molecules on silicon and metals, lower against the gas than experiments do, and was off by 0.38 eV on average (76% of their mean size, or 3.7 decades in a rate at 250 °C), and rev-vdW-DF2 by 0.30 eV (59%). A second check judged r²SCAN+rVV10's mean errors by pass marks that we fixed beforehand. Its measurements are mostly of small molecules, and its desorptions mostly of weakly bound ones, near 200 K. The 55 free-energy barriers to desorption from metals were 22% off, mostly too high, which passes, but is no better than guessing one value for all (rev-vdW-DF2 was 30% off, mostly too low, and misses). Without Au and Ag r²SCAN+rVV10's error is 32%, which would miss. The 31 on bare oxides and graphite were 18% off, which passes (rev-vdW-DF2 was 29% off, and misses). The 20 prefactors of desorption were 1.5 decades off, mostly too high, which only just passes, but is no better than guessing one value for all. The 16 free-energy barriers to a first reaction on metals were 26% off, mostly too low, which misses (rev-vdW-DF2 was 26% off, mostly too low, and misses). The 14 free-energy barriers to a layer's decomposition on metals were 51% off, mostly too high, which misses, and is no better than guessing one value for all (rev-vdW-DF2 was 50% off, and misses). The worst was four times too high, in a perfect layer that left its fragments no free site, and 3 more layers gave no value. The 10 chances that a precursor reacts at a collision were 4.2 decades off, too high in 8, which misses, and is no better than guessing one value for all (rev-vdW-DF2 was 4.0 decades off, too high in 8, and misses). About half of those references are our estimates from the dose that saturates a face, whereas the calculation is for its best site. The 12 chances that H₂ or CH₄ reacts at a collision with a metal were 1.6 decades off, too high in 12, which passes (rev-vdW-DF2 was 1.0 decades off, too high in 10, and passes). The 43 full layers' densities were 27% off, which misses. On metals the outcome was right for 42 of 43 molecules that react on heating, and 18 of 27 that leave whole, which misses. Another 5 of its slowest cases hadn't ended. No rate was checked for a precursor of Mo, Ru or Hf, on a native oxide, or for any precursor on a layer. These are calculated steps on ideal slabs, and no forecast of whether or where a film grows, even where the methods agree. A rule that we built on such steps called 22 of 50 published cases of selective deposition rightly (44%), where always saying “no selectivity” gets 25."], "members": [{"member": "amorphous Al₂O₃ with 7.2 OH per nm²", "note": "C₂H₅S₂* + H* → ethanedithiol. In r²SCAN+rVV10 its products lie 0.85 eV above that top, which can matter more to its rate. In r²SCAN+rVV10 that rate is 10^7.9 s⁻¹. The layer is crowded, in that its weakest molecule gains up to 0.3 eV less than a lone one in r²SCAN+rVV10. Any one molecule's loss can relieve that, so a fast loss may only thin the layer.", "r²SCAN+rVV10": 0.53, "rev-vdW-DF2": 0.46, "optB88-vdW": 0.68, "HSE06-D3(BJ)": 0.67, "ωB97M-V": 0.6}, {"member": "amorphous HfO₂ with 6.7 OH per nm²", "note": "C₂H₅S₂* + H* → ethanedithiol. In r²SCAN+rVV10 its products lie 0.99 eV above that top, which can matter more to its rate. In r²SCAN+rVV10 that rate is 10^1.8 s⁻¹. The layer is crowded, in that its weakest molecule gains 0.5 eV less than a lone one in r²SCAN+rVV10. Any one molecule's loss can relieve that, so a fast loss may only thin the layer.", "r²SCAN+rVV10": 1.16, "rev-vdW-DF2": 0.94, "optB88-vdW": 1.08, "HSE06-D3(BJ)": 1.41, "ωB97M-V": 1.16}, {"member": "amorphous Si₃N₄ with 4.3 NH₂ and 4.3 NH per nm²", "note": "C₂H₅S₂* → C₂H₄S + S* + H*. In r²SCAN+rVV10 that rate is 10^-6.7 s⁻¹. The layer is crowded, in that its weakest molecule gains 0.3 eV less than a lone one in r²SCAN+rVV10. Any one molecule's loss can relieve that, so a fast loss may only thin the layer.", "r²SCAN+rVV10": 2.05, "rev-vdW-DF2": 1.92, "optB88-vdW": 1.97, "HSE06-D3(BJ)": 2.13, "ωB97M-V": 2.37}, {"member": "bare Cu(111)", "note": "C₂H₅S₂* → C₂H₅S* + S*. No value is given, since a reaction is crossed far faster than any lasts, so that the rate would rest on what happens next. Its cell is the wider one. This scission counts as the fastest, as its top is crossed far more often than any other loss is completed. The layer is crowded, in that its weakest molecule gains 0.3 eV less than a lone one in r²SCAN+rVV10. Any one molecule's loss can relieve that, so a fast loss may only thin the layer. In C₂H₅S₂* → C₂H₅S* + S* nothing was followed to the gas. Its products lie where the path ended, which may be far above their lowest places. So the molecule may decompose nearly as fast as it crosses that top. At the top of C₂H₅S₂* → C₂H₅S* + S* one of the face's Cu atoms is pulled 1.6 Å out of it. The top's energy includes that, so it isn't the reaction's on a flat face."}, {"member": "bare Ru(0001)", "note": "C₂H₅S₂* → C₂H₄ + HS* + S*. Bonds other than its own changed too, and the energies include that. In r²SCAN+rVV10 that rate is 10^11.4 s⁻¹. Its cell is the wider one. In C₂H₅S₂* → C₂H₄ + HS* + S* nothing was followed to the gas. Its products lie where the path ended, which may be far above their lowest places. So the molecule may decompose nearly as fast as it crosses that top. Its molecules also rest on the face by a fully bonded N, O or S. Scissions at that atom weren't searched, so the layer may go far sooner than this.", "r²SCAN+rVV10": 0.17, "rev-vdW-DF2": 0.06, "optB88-vdW": 0.03}, {"member": "bare TiN(100)", "note": "C₂H₅S₂* → C₂H₄ + HS* + S*. Bonds other than its own changed too, and the energies include that. In r²SCAN+rVV10 that rate is 10^-1.4 s⁻¹. By r²SCAN+rVV10 at 250 °C its product mostly falls back, so its rate rests on the assumed further step, and would be higher if that is quicker, as when its parts move apart on the metal or one of them desorbs. Its cell is the wider one. In C₂H₅S₂* → C₂H₄ + HS* + S* nothing was followed to the gas. Its products lie where the path ended, which may be far above their lowest places. So the molecule may decompose nearly as fast as it crosses that top. Its molecules also rest on the face by a fully bonded N, O or S. Scissions at that atom weren't searched, so the layer may go far sooner than this.", "rev-vdW-DF2": 1.6, "optB88-vdW": 1.44}, {"member": "bare W(110)", "note": "C₂H₅S₂* → C₂H₅S* + S*. No value is given, since a reaction is crossed far faster than any lasts, so that the rate would rest on what happens next. Its cell is the wider one. In C₂H₅S₂* → C₂H₅S* + S* nothing was followed to the gas. Its products lie where the path ended, which may be far above their lowest places. So the molecule may decompose nearly as fast as it crosses that top. Its molecules also rest on the face by a fully bonded N, O or S. Scissions at that atom weren't searched, so the layer may go far sooner than this."}]}]}